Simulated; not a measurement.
{"formula": "C18H20Ag2N4O6S2", "space_group": "P-1", "property": "spin–orbit splittings at the band edges", "method": {"name": "r²SCAN with spin–orbit coupling", "program": "dft", "known_error": "In our tests on 11 semiconductors with no atom heavier than tellurium, r²SCAN's split-off energies were typically 5% under the measured ones (in Carrier and Wei, arXiv:cond-mat/0403409), while its gaps are usually too narrow, and its spin splittings have had only one test against measurement (Sakano et al., arXiv:1205.3005)."}, "notes": ["The bands, and so the gap, were made self-consistent with spin–orbit coupling, with no atom moved.", "The crystal has an inversion, which with time reversal keeps every level twofold, so no band's spins are split.", "Coordinates of k are in the reciprocal axes of the conventional cell.", "The remaining notes are on the crystal's structure and ground state.", "r²SCAN+rVV10 puts Cu's and Ag's filled d levels too high, so such a compound's gap is typically 0.6 to 1.1 eV too narrow, and can close."], "structure": {"cell": {"a": 7.318, "b": 7.599, "c": 9.796, "alpha": 109.76, "beta": 94, "gamma": 93.53}, "sites": [["Ag", "2i", 0.0564, 0.1066, 0.1651], ["C", "2i", 0.0562, 0.9345, 0.4453], ["C", "2i", 0.2182, 0.4858, 0.1552], ["C", "2i", 0.2073, 0.3715, 1.0086], ["C", "2i", 0.2458, 1.0229, 0.4403], ["C", "2i", 0.3278, 0.826, 0.9856], ["C", "2i", 0.3745, 0.4996, 0.2495], ["C", "2i", 0.3523, 0.2682, 0.9514], ["C", "2i", 0.4939, 0.721, 0.9544], ["C", "2i", 0.4858, 0.6074, 0.8092], ["O", "2i", 0.1547, 0.4775, 0.6661], ["O", "2i", 0.3039, 0.9309, 0.1096], ["O", "2i", 0.328, 0.732, 0.6158], ["N", "2i", 0.2099, 0.7947, 0.8657], ["N", "2i", 0.235, 0.1819, 0.3868], ["H", "2i", 0.0188, 0.1086, 0.664], ["H", "2i", 0.0724, 0.8069, 0.4709], ["H", "2i", 0.1029, 0.562, 0.1987], ["H", "2i", 0.0833, 0.3614, 0.9382], ["H", "2i", 0.1935, 0.2938, 0.4658], ["H", "2i", 0.3235, 0.9204, 0.3657], ["H", "2i", 0.3217, 0.0669, 0.549], ["H", "2i", 0.3816, 0.5856, 0.3639], ["H", "2i", 0.3639, 0.2206, 0.3687], ["H", "2i", 0.3444, 0.1783, 0.838], ["S", "2i", 0.282, 0.6446, 0.7208]], "relaxed_in": "r²SCAN+rVV10", "starting_structure": "a measured one from the Crystallography Open Database"}, "values": {"r²SCAN_gap_without_the_coupling_eV": 2.52, "r²SCAN_gap_with_the_coupling_eV": 2.5, "valence_top_at": "zone-boundary point k = (0, 0.5, 0)", "conduction_bottom_at": "near k = (−0.25, 0.08, 0.42)", "valence_spin_splitting_meV": 0, "valence_spin_splitting_coefficient_α_eV_Å": 0, "conduction_spin_splitting_meV": 0, "conduction_spin_splitting_coefficient_α_eV_Å": 0}, "ground_state": {"method": "r²SCAN+rVV10", "program": "dft", "energy_above_hull_meV_per_atom": 240, "magnetic_order": "none"}, "notes_on_the_results": {"notes": ["Without the coupling, neither edge is a threefold level that lies clear of the other bands, so no split-off energy is given.", "The remaining notes are on the crystal's structure and ground state.", "Its volume ends 5% smaller than in the measured structure from which it began. The calculation leaves out thermal and zero-point expansion."]}, "run_times": {"this_property": ["r²SCAN single point, 2 runs (52 atoms): 11 s (24 k-points) and 27 s (96 k-points) on 16 vCPUs (AMD EPYC).", "r²SCAN single point with band energies, 3 runs (52 atoms, 24 k-points): from 12 s (bands at 15 k-points) to 32 s (bands at 107 k-points) on 16 vCPUs (AMD EPYC), summing to 60 s.", "r²SCAN+SOC single point with band energies (52 atoms, 24 k-points, with a search for the band edges over many further k-points): 38 s on 16 vCPUs (AMD EPYC).", "Together these used 36 vCPU-minutes."]}}